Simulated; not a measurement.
{"formula": "NaLi3MnH6", "space_group": "R-3m", "property": "magnetic ordering temperature, exchange couplings and magnons", "method": {"name": "r²SCAN fit to collinear orders' energies, with a classical Monte Carlo", "program": "The DFT code and UppASD 6.0.2", "known_error": "On insulators in our tests, it came within a quarter of the measured ordering temperature for 8 of 17, and was mostly too high."}, "notes": ["The couplings are from the energies of collinear orders, with the relaxed crystal held. 6 runs were made, in cells of up to 22 atoms. The k-meshes have 90 to 108 points.", "They are fitted to E = −Σ J e·e over pairs of unit vectors, so a positive J favours parallel spins. There are 3 couplings, out to 6.1 Å, which take in those of longer bonds. They have as many terms as there are energies, so nothing tests the fit.", "The magnons are from linear spin-wave theory without anisotropy.", "The Curie–Weiss temperature is much rougher than an ordering temperature, and can have the wrong sign where couplings compete.", "A coupling's neighbours are the number of such pairs that an atom of its first site has, on average.", "With the same couplings, quantum spins S would have mean-field and Curie–Weiss temperatures (S + 1)/S times as large as these classical ones.", "For Cr, Mn, Fe and Ni, r²SCAN's couplings are about 1.2 to 2.2 times too strong (judging by Alaei et al., arXiv:2504.15764). Classical spins order too low, which partly hides that in the temperature.", "The remaining notes are on the crystal's structure and ground state.", "r²SCAN can choose the wrong magnetic order, or give one to a crystal that really has none."], "caution": "The crystal's structure or ground state is in some doubt; see the notes after the results.", "structure": {"cell": {"a": 7.954, "c": 5.911}, "sites": [["Na", "3a", 0, 0, 0], ["Li", "9e", 0.5, 0, 0], ["Mn", "3b", 0, 0, 0.5], ["H", "18h", 0.1022, 0.8978, 0.6518]], "relaxed_in": "r²SCAN", "starting_structure": "a calculated one, made by putting other elements into a structure from the Materials Project or the Crystallography Open Database and relaxing it with the learned potential PET-OMat"}, "values": {"neel_temperature_K": 18, "mean_field_temperature_K": 23, "curie_weiss_temperature_K": -18, "model_keeps_the_order": true, "magnon_bandwidth_meV": 13, "fastest_magnon_speed_km_per_s": 5.6, "mean_spins_with_what_they_induce_μB": {"Mn": 1.0}, "chief_couplings": [{"pair": "Mn–Mn", "distance_Å": 5.0, "neighbours": 6, "spins": "opposed", "J_meV": -0.7}, {"pair": "Mn–Mn", "distance_Å": 5.91, "neighbours": 2, "spins": "opposed", "J_meV": -0.54}, {"pair": "Mn–Mn", "distance_Å": 6.05, "neighbours": 6, "spins": "parallel", "J_meV": 0.09}]}, "ground_state": {"method": "r²SCAN", "program": "dft", "energy_above_hull_meV_per_atom": 36, "magnetic_order": "antiferromagnetic"}, "notes_on_the_results": {"notes": ["All of one atom's couplings add up to: Mn +5.86 meV. In such a sum each counts as positive where it favours this order. In the model, parallel spins lie 5.3 meV per spin above this order, with the structure held.", "In the model this order is stable against every small turn, so no spiral, canting or other order lies lower.", "The remaining notes are on the crystal's structure and ground state.", "Without a U, the gap in r²SCAN of a compound with moments on an open d shell can be several times too narrow."]}, "run_times": {"this_property": ["r²SCAN single point, 2 runs (22 atoms, 108 k-points, spin-polarised): 15 to 16 s each on 4 vCPUs (Intel Xeon).", "r²SCAN single point, 4 runs (22 atoms, spin-polarised): from 4 s to 23 s (both of those: 96 k-points) on 16 vCPUs, summing to 49 s.", "UppASD, classical Heisenberg Monte Carlo temperature scan with the model's ground state and spin waves (2 spins and 14 couplings per cell, supercells of some thousands of spins): 14 s on 16 vCPUs (Intel Xeon).", "Together these used 19 vCPU-minutes."]}}